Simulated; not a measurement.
{"formula": "Sr3Sn2O7", "space_group": "I4/mmm", "property": "orbital make-up of the electronic states", "method": {"name": "r²SCAN, with Löwdin's projections of the states", "program": "our DFT code", "known_error": "In our tests on 61 crystals, our DFT code and VASP agreed within 0.05 eV on a centre and 1 point on a share nine times in ten, but another choice of orbitals often changes a share by 10 to 60% of itself, and typically moves a centre by 0.1 eV, or by 0.3 for an early metal's d and 0.7 for a metal's p."}, "notes": ["Our DFT code projects the states on free atoms' orbitals, made orthogonal by Löwdin's method, and our own script averages over energy, so counts and shares are approximate.", "A shell's centre is the mean energy of the middle 80% of its filled states, over all its element's atoms, and its marks are the means around their 10% and 90% points. Its count includes its share of the bonds, so a formally empty shell has one too.", "What a shell has below the lowest energy that is counted, as in the 2s bands of N, O and F, is left out, so its count can be short.", "Energies are from the valence-band top, and states are counted down to −12 eV, or −17 for Sn 5s. A shell may have gaps between its marks, so its centre is a mean and needn't be a level. Weight in a distant band can pull a mark far out, and the centre too.", "The shares of the highest filled and the lowest empty state are means over any states that are degenerate with them. Those within 0.3 eV can differ, since a flatter band nearby can outweigh that state.", "The empty d shell of Sr is projected on for the shares, and not for the counts.", "The d shell of Sr is wide enough to take in part of the neighbours' states, so its weight in the filled states can be too high.", "These states are calculated without spin–orbit coupling, which would split Sn 5p.", "The remaining notes are on the crystal's structure and ground state.", "The gap in r²SCAN is typically 20 to 30% too narrow, by our tests."], "caution": "Some of these results are doubtful; see the notes after them.", "values": {"filled_shells": {"Sn 5s": {"electrons_per_atom": 0.6, "centre_eV": -6.62, "lower_mark_eV": -9.6, "upper_mark_eV": -3.9}, "Sn 5p": {"electrons_per_atom": 0.9, "centre_eV": -3.78, "lower_mark_eV": -5.9, "upper_mark_eV": -1.9}, "O 2p": {"electrons_per_atom": 5.2, "centre_eV": -1.71, "lower_mark_eV": -4.5, "upper_mark_eV": -0.5}}, "shares_within_0.3_eV_of_the_valence_band_top_percent": {"O 2p": 96, "Sr 4d": 2, "the rest": 1}, "shares_within_0.3_eV_of_the_conduction_band_bottom_percent": {"Sn 5s": 43, "O 2p": 13, "Sn 5p": 2, "Sr 4d": 1, "the rest": 41}, "shares_of_the_highest_filled_state_percent": {"O 2p": 99, "the rest": 1}, "shares_of_the_lowest_empty_state_percent": {"Sn 5s": 42, "O 2p": 10, "Sn 5p": 1, "the rest": 46}}, "structure": {"cell": {"a": 4.063, "c": 20.671}, "sites": [["Sr", "2a", 0, 0, 0], ["Sr", "4e", 0, 0, 0.1857], ["Sn", "4e", 0, 0, 0.4011], ["O", "2b", 0, 0, 0.5], ["O", "4e", 0, 0, 0.3021], ["O", "8g", 0, 0.5, 0.097]], "relaxed_in": "r²SCAN", "starting_structure": "a calculated one from the Alexandria database"}, "ground_state": {"method": "r²SCAN", "program": "our DFT code", "energy_above_hull_meV_per_atom": 14, "magnetic_order": "none"}, "notes_on_the_results": {"notes": ["The rest of the states lies in shells that aren't named, such as most elements' outer s, or in no orbital, as between the atoms. At the conduction-band bottom it is so large that the named shells are a poor description. Most metals' empty p shells aren't projected on, so their neighbours' counts and shares take in part of that weight.", "The remaining notes are on the crystal's structure and ground state.", "Another structure of this formula, one from the Materials Project in space group Cmcm, lies 13 meV per atom below the crystal."]}, "run_times": {"this_property": ["Our DFT code, r²SCAN single point with density of states, 2 runs (12 atoms, 7×7×7 k-mesh, 14×14×14 k-mesh for the density of states): 16 to 18 s each on 16 vCPUs (AMD EPYC).", "Of these, the runs added for the analysis of the shells (methods run: r²SCAN) used 4.3 vCPU-minutes.", "Of these, the runs added for the analysis of the band edges (methods run: r²SCAN) used 4.8 vCPU-minutes.", "A calculation may also rest on runs that weren't added for it."]}}